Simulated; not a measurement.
{"formula": "FeScO3", "space_group": "R3c", "property": "band gap and magnetic moments under pressure", "method": {"name": "r²SCAN+U (U = 2.5 eV on Fe), from cells of slightly less and more volume with the shape and atoms relaxed, at 0 K", "program": "dft", "known_error": "In our tests of r²SCAN on nine mostly stiff crystals without moments, the gap's dE/d ln V was on average 1.0 eV from the measured one and its dE/dP 7 meV per GPa, though a soft crystal's error per GPa can be many times that, and those tests say nothing of a magnet's slopes."}, "notes": ["The remaining notes are on the crystal's structure and ground state.", "The measured crystal that matches it was made under high pressure, and may be only metastable at normal pressure.", "Another structure of this formula, one from the Materials Project in space group P6_3cm, lies 8 meV per atom below the crystal.", "A real form can lie above another if it is made at high pressure or temperature. DFT can also misrank two forms, as r²SCAN puts rutile above anatase, and hcp Co above bcc.", "In our tests on oxides, the gap in r²SCAN with a U missed measured ones by 0.5 eV on average, and was about as often too wide as too narrow.", "r²SCAN+U can choose the wrong magnetic order, or give one to a crystal that really has none."], "caution": "Some of these results are doubtful; see the notes after them.", "structure": {"cell": {"a": 5.202, "c": 13.935}, "sites": [["Fe", "6a", 0, 0, 0], ["Sc", "6a", 0, 0, 0.2113], ["O", "18b", 0.0194, 0.3104, 0.1036]], "relaxed_in": "r²SCAN+U (U = 2.5 eV on Fe)", "starting_structure": "a measured one from the Crystallography Open Database"}, "values": {"gap_slope_with_pressure_meV_per_GPa": null, "gap_slope_with_log_volume_eV": null, "least_direct_gap_slope_with_log_volume_eV": -1.38, "log_moment_slope_with_log_volume": 0.13, "hydrostatic_bulk_modulus_GPa": 193}, "ground_state": {"method": "r²SCAN+U", "program": "dft", "energy_above_hull_meV_per_atom": 31, "band_gap_eV": 2.97, "magnetic_order": "antiferromagnetic"}, "notes_on_the_results": {"notes": ["With 2% less and more volume (steps of 0.02 in ln V), and the shape and atoms relaxed, in the same magnetic order, the pressure changes by +4.01 and −3.71 GPa, which is a bulk modulus of 193 GPa. Each 1% of volume changes a by 0.27% and c by 0.47%.", "The r²SCAN+U gap changes by +5 meV when squeezed and by −25 meV when stretched. Those make no single slope, as the top of the valence bands moves to another k-point when stretched. The squeezed side alone gives a dE/d ln V of −0.27 eV and the stretched side −1.26, and neither counts as a result.", "The least direct gap changes by +25 meV when squeezed and by −30 meV when stretched, so its dE/d ln V is −1.38 eV and its dE/dP is 7.1 meV per GPa.", "The integral of the spin density's size, which is 0.90 μB per atom, changes by −0.26% when squeezed and by +0.26% when stretched, so d ln m/d ln V is 0.13."]}, "run_times": {"this_property": ["r²SCAN+U relaxation in a fixed cell, 5 runs (10 atoms, 7×7×7 k-mesh, spin-polarised): from 12 s (1 step) to 18 s (4 steps) on 16 vCPUs (AMD EPYC), summing to 74 s.", "r²SCAN+U single point with band energies, 3 runs (10 atoms, 7×7×7 k-mesh, spin-polarised): from 10 s to 12 s (both of those: bands at 54 k-points) on 16 vCPUs (AMD EPYC), summing to 33 s.", "Together these used 29 vCPU-minutes."]}}